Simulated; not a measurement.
{"material": "TiN(001) on WC-ended W₂C(110) (ζ-Fe₂N structure)", "family": "metal films on conducting carbides and nitrides", "design": {"metal": "TiN(001)", "substrate": "W2C(110):WC"}, "interface": "TiN(001) on WC-ended W₂C(110) (ζ-Fe₂N structure)", "metal_structure": "rock salt", "model": "A clean film on a clean face, at 0 K. It is strained to a common cell with at least six of its atoms to a layer, and never to a smaller one or a multiple of that, even where the two lattices match, so it usually meets the face at many different sites. The work of adhesion is the work to part them, or twice the metal's surface energy if that is less. The contact angle follows from it by the Young–Dupré equation.", "method": "r²SCAN+rVV10 with PAW at 450 eV, in the DFT code. The learned potential PET-MAD searched for the face's reconstruction and the film's placing, and DFT relaxed the lowest that it found, with the ceramic's lower half held and the film's outer layers rigid. There is no dipole correction. Each material's crystal and surface energy, and an insulator's band edges, were calculated once beforehand, and aren't among this design's timed runs.", "check_against_measurements": {"summary": "The work of adhesion was compared with published wetting, mostly read at second hand (Samsonov 1980, Xiao 1996, Nicholas 1998, Frage 2002, and others). Nearly all is of liquid drops, whose works were divided by 0.78, the median ratio of the liquids' measured tensions to the calculated surface energies. Only six pairs on these crystals were scored, too few for a verdict. Changes between Ag, Cu, Co and Ni on TiN were 0.89 J/m² off, against 1.68 for predicting none. The one change of substrate was 2.7 J/m² off, against a single doubtful angle for Co on ZrN, so the least change is supported only for a change of metal. On TiN and TiC, Ag, Cu, Co and Sn came out 0.5 to 1.2 J/m² too high. Pairs that reacted in the laboratory or were disputed were left out, though some are allowed here, such as Co on TiC. The angle was not scored, and the height is unchecked. Those six are all on the rock salt structure. Two that were found later, Cu on Mo₂C and Ag on Ti₂SnC, were missed by 0.1 and 0.2 J/m². The second was calculated to wet fully, so its value is just twice silver's surface energy. The other structures are unchecked, as are films of Sb, Bi and compounds.", "properties": {"work of adhesion": {"bar": "missed, with an error in a change of 1.30 J/m² where at most 0.45 was allowed, on 4 independent changes where 8 were needed", "least_change_taken_as_resolved": "1.5 J/m²"}}}, "warnings": ["This face's ending names its highest atoms, or an ionic crystal's highest cation, which needn't make up its whole outer plane.", "The film is perfectly ordered, and none of its elements is let gather at a face. Its contact angle is only formal."], "caution": "Some of these results are doubtful; see the notes after them.", "work_of_adhesion_J_per_m2": 2.64, "work_to_part_J_per_m2": 2.64, "work_to_part_before_sides_relax_J_per_m2": 4.06, "work_to_part_by_PET_MAD_J_per_m2": 1.91, "given_back_as_sides_relax_J_per_m2": {"film": 0.97, "ceramic": 0.45}, "contact_angle_degrees": 61, "metal_surface_energy_J_per_m2": 1.78, "ceramic_surface_energy_mean_of_both_faces_J_per_m2": 3.34, "first_layer_above_highest_ceramic_atom_angstrom": 1.99, "first_layer_to_nearest_ceramic_atom": {"N–W": {"least_angstrom": 2.16, "mean_angstrom": 2.73, "film_atoms": 9, "film_atoms_near_the_least": 4, "near_means_within_angstrom": 0.35}, "N–C": {"least_angstrom": 2.67, "mean_angstrom": 2.87, "film_atoms": 9, "film_atoms_near_the_least": 7, "near_means_within_angstrom": 0.35}, "Ti–W": {"least_angstrom": 2.55, "mean_angstrom": 2.82, "film_atoms": 9, "film_atoms_near_the_least": 6, "near_means_within_angstrom": 0.35}, "Ti–C": {"least_angstrom": 2.11, "mean_angstrom": 2.72, "film_atoms": 9, "film_atoms_near_the_least": 5, "near_means_within_angstrom": 0.35}}, "in_the_top_angstrom_of_a_cell_of_the_bare_face": "2 C and 2 W", "area_angstrom2": 79.8, "film_principal_strains": [0.0396, -0.0447], "angle_as_laid_between_film_shortest_in_plane_bond_and_face_shortest_repeat_degrees": 11.9, "k_mesh": [3, 3, 1], "crystals": ["W₂C is indexed in Pbcn, with a = 4.710 Å, b = 6.064 Å, c = 5.195 Å, as DFT relaxed it. It started from the Materials Project's entry mp-2034, which PET-MAD relaxed first."], "structure_relaxed_by_PET_MAD": {"cell_angstrom": [[-7.679, 5.195, 0.0], [-7.679, -5.195, 0.0], [0.0, 0.0, 29.691]], "elements": ["W", "W", "W", "W", "C", "C", "C", "C", "C", "C", "C", "C", "W", "W", "W", "W", "W", "W", "W", "W", "W", "W", "W", "W", "W", "W", "W", "W", "C", "C", "C", "C", "C", "C", "C", "C", "W", "W", "W", "W", "W", "W", "W", "W", "W", "W", "W", "W", "W", "W", "W", "W", "C", "C", "C", "C", "C", "C", "C", "C", "W", "W", "W", "W", "W", "W", "W", "W", "W", "W", "W", "W", "Ti", "Ti", "Ti", "Ti", "Ti", "Ti", "Ti", "Ti", "Ti", "N", "N", "N", "N", "N", "N", "N", "N", "N", "Ti", "Ti", "Ti", "Ti", "Ti", "Ti", "Ti", "Ti", "Ti", "N", "N", "N", "N", "N", "N", "N", "N", "N", "Ti", "Ti", "Ti", "Ti", "Ti", "Ti", "Ti", "Ti", "Ti", "N", "N", "N", "N", "N", "N", "N", "N", "N", "Ti", "Ti", "Ti", "Ti", "Ti", "Ti", "Ti", "Ti", "Ti", "N", "N", "N", "N", "N", "N", "N", "N", "N"], "positions_angstrom": [[-4.642, 2.018, 5.8], [-12.321, 2.018, 5.8], [-8.481, -4.616, 5.801], [-8.481, 0.579, 5.801], [-6.541, 1.214, 5.5], [-6.541, -3.981, 5.5], [-2.702, 1.382, 5.501], [-10.38, 1.382, 5.501], [-11.707, -1.305, 6.342], [-4.028, -1.305, 6.342], [-7.867, -1.293, 6.342], [-7.867, 3.902, 6.342], [-13.625, -0.465, 6.638], [-5.946, -0.465, 6.638], [-9.785, -2.133, 6.638], [-9.785, 3.062, 6.638], [-3.294, 0.368, 7.41], [-10.972, 0.368, 7.41], [-7.132, 2.228, 7.411], [-7.132, -2.967, 7.411], [-12.086, -2.178, 8.35], [-4.407, -2.178, 8.35], [-8.247, -0.42, 8.35], [-8.247, 4.775, 8.35], [-5.637, 0.405, 9.237], [-13.316, 0.405, 9.237], [-9.476, -3.002, 9.237], [-9.476, 2.193, 9.237], [-3.704, 1.272, 9.292], [-11.383, 1.272, 9.292], [-7.544, 1.325, 9.292], [-7.544, -3.87, 9.292], [-8.715, -1.299, 10.202], [-8.715, 3.896, 10.202], [-12.554, -1.299, 10.202], [-4.876, -1.299, 10.202], [-10.644, -0.422, 10.249], [-2.965, -0.422, 10.249], [-6.804, 3.019, 10.249], [-6.804, -2.176, 10.249], [-7.988, -4.772, 11.173], [-7.952, 0.414, 11.169], [-4.133, 2.173, 11.2], [-11.814, 2.176, 11.148], [-9.239, -2.175, 12.06], [-9.214, 3.032, 12.064], [-13.054, -0.431, 12.05], [-5.366, -0.422, 12.092], [-2.724, 0.385, 12.982], [-10.363, 0.414, 12.938], [-6.521, 2.236, 12.975], [-6.577, -2.987, 12.937], [-8.465, -3.927, 13.015], [-8.421, 1.286, 12.962], [-4.618, 1.317, 13.079], [-12.301, 1.309, 12.968], [-11.919, -1.062, 15.695], [-4.382, -1.341, 15.664], [-8.209, -1.473, 15.679], [-8.114, 3.888, 15.715], [-7.604, -0.436, 13.933], [-7.59, 4.732, 13.913], [-11.471, -2.103, 13.992], [-3.852, -2.125, 13.84], [-5.158, 0.541, 14.922], [-12.874, 0.548, 14.767], [-9.119, -3.108, 14.778], [-8.887, 2.106, 14.773], [-6.204, 3.196, 15.813], [-6.222, -2.162, 15.651], [-9.899, -0.329, 15.631], [-2.385, -0.763, 15.696], [-2.725, 0.855, 17.867], [-5.186, 2.307, 18.005], [-7.253, 0.266, 17.016], [-8.703, -2.149, 17.706], [-7.954, 4.259, 17.835], [-9.758, 1.884, 17.696], [-11.494, -0.427, 17.782], [-4.47, -1.497, 17.78], [-13.848, 1.281, 17.847], [-10.049, 3.96, 17.812], [-4.852, 0.452, 17.901], [-6.563, -1.806, 17.772], [-0.605, 1.048, 17.879], [-7.369, 2.155, 17.703], [-9.285, -0.092, 17.734], [-3.197, 2.759, 17.944], [-11.768, 1.618, 17.885], [-5.874, 4.435, 17.842], [-0.62, 1.042, 19.98], [-3.165, 2.769, 20.0], [-4.939, 0.416, 20.01], [-6.635, -1.822, 19.912], [-5.804, 4.478, 19.975], [-7.461, 2.132, 19.906], [-9.156, -0.116, 19.925], [-10.019, 3.904, 19.953], [-11.728, 1.597, 19.964], [-2.752, 0.731, 19.956], [-5.336, 2.456, 19.997], [-7.048, 0.158, 19.968], [-8.73, -2.13, 19.902], [-7.905, 4.181, 19.943], [-9.592, 1.886, 19.878], [-11.321, -0.421, 19.94], [-4.481, -1.576, 19.942], [-13.861, 1.326, 19.939], [-2.775, 0.734, 22.078], [-5.334, 2.466, 22.078], [-7.041, 0.157, 22.078], [-8.747, -2.152, 22.078], [-7.894, 4.197, 22.078], [-9.6, 1.888, 22.078], [-11.307, -0.421, 22.078], [-4.481, -1.575, 22.078], [-13.866, 1.311, 22.078], [-10.027, 3.909, 22.078], [-4.908, 0.445, 22.078], [-6.614, -1.864, 22.078], [-0.642, 1.022, 22.078], [-7.467, 2.177, 22.078], [-9.174, -0.132, 22.078], [-3.201, 2.754, 22.078], [-11.733, 1.6, 22.078], [-5.761, 4.486, 22.078], [-0.642, 1.022, 24.191], [-3.201, 2.754, 24.191], [-4.908, 0.445, 24.191], [-6.614, -1.864, 24.191], [-5.761, 4.486, 24.191], [-7.467, 2.177, 24.191], [-9.174, -0.132, 24.191], [-10.027, 3.909, 24.191], [-11.733, 1.6, 24.191], [-2.775, 0.734, 24.191], [-5.334, 2.466, 24.191], [-7.041, 0.157, 24.191], [-8.747, -2.152, 24.191], [-7.894, 4.197, 24.191], [-9.6, 1.888, 24.191], [-11.307, -0.421, 24.191], [-4.481, -1.575, 24.191], [-13.866, 1.311, 24.191]]}, "structure_relaxed_by_DFT": {"cell_angstrom": [[-7.679, 5.195, 0.0], [-7.679, -5.195, 0.0], [0.0, 0.0, 29.691]], "elements": ["W", "W", "W", "W", "C", "C", "C", "C", "C", "C", "C", "C", "W", "W", "W", "W", "W", "W", "W", "W", "W", "W", "W", "W", "W", "W", "W", "W", "C", "C", "C", "C", "C", "C", "C", "C", "W", "W", "W", "W", "W", "W", "W", "W", "W", "W", "W", "W", "W", "W", "W", "W", "C", "C", "C", "C", "C", "C", "C", "C", "W", "W", "W", "W", "W", "W", "W", "W", "W", "W", "W", "W", "Ti", "Ti", "Ti", "Ti", "Ti", "Ti", "Ti", "Ti", "Ti", "N", "N", "N", "N", "N", "N", "N", "N", "N", "Ti", "Ti", "Ti", "Ti", "Ti", "Ti", "Ti", "Ti", "Ti", "N", "N", "N", "N", "N", "N", "N", "N", "N", "Ti", "Ti", "Ti", "Ti", "Ti", "Ti", "Ti", "Ti", "Ti", "N", "N", "N", "N", "N", "N", "N", "N", "N", "Ti", "Ti", "Ti", "Ti", "Ti", "Ti", "Ti", "Ti", "Ti", "N", "N", "N", "N", "N", "N", "N", "N", "N"], "positions_angstrom": [[-4.642, 2.018, 5.8], [-12.321, 2.018, 5.8], [-8.481, -4.616, 5.801], [-8.481, 0.579, 5.801], [-6.541, 1.214, 5.5], [-6.541, -3.981, 5.5], [-2.702, 1.382, 5.501], [-10.38, 1.382, 5.501], [-11.707, -1.305, 6.342], [-4.028, -1.305, 6.342], [-7.867, -1.293, 6.342], [-7.867, 3.902, 6.342], [-13.625, -0.465, 6.638], [-5.946, -0.465, 6.638], [-9.785, -2.133, 6.638], [-9.785, 3.062, 6.638], [-3.294, 0.368, 7.41], [-10.972, 0.368, 7.41], [-7.132, 2.228, 7.411], [-7.132, -2.967, 7.411], [-12.086, -2.178, 8.35], [-4.407, -2.178, 8.35], [-8.247, -0.42, 8.35], [-8.247, 4.775, 8.35], [-5.637, 0.405, 9.237], [-13.316, 0.405, 9.237], [-9.476, -3.002, 9.237], [-9.476, 2.193, 9.237], [-3.704, 1.272, 9.292], [-11.383, 1.272, 9.292], [-7.544, 1.325, 9.292], [-7.544, -3.87, 9.292], [-8.715, -1.299, 10.202], [-8.715, 3.896, 10.202], [-12.554, -1.299, 10.202], [-4.876, -1.299, 10.202], [-10.644, -0.422, 10.249], [-2.965, -0.422, 10.249], [-6.804, 3.019, 10.249], [-6.804, -2.176, 10.249], [-7.98, -4.771, 11.155], [-7.952, 0.414, 11.153], [-4.138, 2.171, 11.175], [-11.811, 2.178, 11.136], [-9.262, -2.15, 12.075], [-9.231, 3.053, 12.073], [-13.069, -0.432, 12.054], [-5.396, -0.442, 12.093], [-2.737, 0.374, 12.963], [-10.368, 0.414, 12.962], [-6.526, 2.229, 12.97], [-6.575, -2.984, 12.931], [-8.489, -3.912, 12.996], [-8.44, 1.297, 12.947], [-4.629, 1.303, 13.062], [-12.306, 1.31, 12.956], [-11.909, -1.07, 15.67], [-4.416, -1.314, 15.629], [-8.24, -1.46, 15.665], [-8.119, 3.917, 15.67], [-7.619, -0.469, 13.889], [-7.56, 4.757, 13.884], [-11.496, -2.08, 13.923], [-3.828, -2.109, 13.82], [-5.219, 0.544, 14.916], [-12.866, 0.555, 14.761], [-9.172, -3.074, 14.744], [-8.876, 2.148, 14.753], [-6.189, 3.242, 15.743], [-6.255, -2.135, 15.624], [-9.906, -0.279, 15.592], [-2.402, -0.747, 15.647], [-2.755, 0.839, 17.818], [-5.229, 2.324, 17.919], [-7.269, 0.207, 17.082], [-8.745, -2.147, 17.662], [-7.99, 4.246, 17.763], [-9.766, 1.882, 17.651], [-11.486, -0.442, 17.708], [-4.466, -1.514, 17.729], [-13.894, 1.279, 17.748], [-10.07, 3.963, 17.762], [-4.898, 0.452, 17.849], [-6.593, -1.823, 17.736], [-0.619, 1.033, 17.854], [-7.438, 2.138, 17.724], [-9.308, -0.101, 17.71], [-3.245, 2.745, 17.907], [-11.786, 1.619, 17.858], [-5.902, 4.428, 17.79], [-0.642, 1.045, 19.906], [-3.18, 2.79, 19.934], [-4.968, 0.421, 19.949], [-6.656, -1.829, 19.813], [-5.826, 4.473, 19.874], [-7.497, 2.139, 19.831], [-9.192, -0.108, 19.813], [-10.051, 3.911, 19.862], [-11.777, 1.596, 19.89], [-2.783, 0.741, 19.896], [-5.359, 2.458, 19.929], [-7.076, 0.158, 19.896], [-8.76, -2.133, 19.86], [-7.932, 4.188, 19.881], [-9.636, 1.894, 19.83], [-11.344, -0.415, 19.885], [-4.502, -1.571, 19.888], [-13.892, 1.324, 19.869], [-2.801, 0.739, 22.012], [-5.36, 2.471, 22.012], [-7.067, 0.162, 22.012], [-8.773, -2.147, 22.012], [-7.92, 4.202, 22.012], [-9.626, 1.893, 22.012], [-11.333, -0.416, 22.012], [-4.507, -1.57, 22.012], [-13.892, 1.316, 22.012], [-10.053, 3.914, 22.012], [-4.934, 0.45, 22.012], [-6.64, -1.859, 22.012], [-0.668, 1.028, 22.012], [-7.493, 2.182, 22.012], [-9.2, -0.127, 22.012], [-3.227, 2.759, 22.012], [-11.759, 1.605, 22.012], [-5.787, 4.491, 22.012], [-0.668, 1.028, 24.124], [-3.227, 2.759, 24.124], [-4.934, 0.45, 24.124], [-6.64, -1.859, 24.124], [-5.787, 4.491, 24.124], [-7.493, 2.182, 24.124], [-9.2, -0.127, 24.124], [-10.053, 3.914, 24.124], [-11.759, 1.605, 24.124], [-2.801, 0.739, 24.124], [-5.36, 2.471, 24.124], [-7.067, 0.162, 24.124], [-8.773, -2.147, 24.124], [-7.92, 4.202, 24.124], [-9.626, 1.893, 24.124], [-11.333, -0.416, 24.124], [-4.507, -1.57, 24.124], [-13.892, 1.316, 24.124]]}, "notes_on_the_results": {"warnings": ["The first layer has been pulled out of shape. For 1 of its 9 Ti, the nearest atom of the film's other layers is 2.82 Å away, against 2.11 Å as it was laid. Parting the film just behind that layer wasn't calculated."]}, "run_times": ["search of a film's placings with PET-MAD (144 atoms): 87 s on 16 vCPUs (Intel Xeon).", "r²SCAN+rVV10 relaxation of a slab, 5 runs (72 to 144 atoms): 48 to 1,732 s each on 16 vCPUs (AMD EPYC, Intel Xeon)."]}